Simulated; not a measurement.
{"formula": "Nb8Ga", "space_group": "Fmmm", "property": "orbital make-up of the electronic states", "method": {"name": "r²SCAN, with Löwdin's projections of the states", "program": "our DFT code", "known_error": "In our tests on 61 crystals, our DFT code and VASP agreed within 0.05 eV on a centre and 1 point on a share nine times in ten, but another choice of orbitals often changes a share by 10 to 60% of itself, and typically moves a centre by 0.1 eV, or by 0.3 for an early metal's d and 0.7 for a metal's p."}, "notes": ["Our DFT code projects the states on free atoms' orbitals, made orthogonal by Löwdin's method, and our own script averages over energy, so counts and shares are approximate.", "A shell's centre is the mean energy of the middle 80% of its filled states, over all its element's atoms, and its marks are the means around their 10% and 90% points. Its count includes its share of the bonds, so a formally empty shell has one too.", "Energies are from the Fermi level, and states are counted down to −17 eV. A shell may have gaps between its marks, so its centre is a mean and needn't be a level. Weight in a distant band can pull a mark far out, and the centre too.", "Densities of states are of both spins, and are converged to about 5%, except beside narrow peaks and in dips. Those at the Fermi level are averaged over about 0.1 eV, so beside a steep edge they take in its tail.", "The rest of the states lies in shells that aren't named, such as most elements' outer s, or in no orbital, as between the atoms. Most metals' empty p shells aren't projected on, so their neighbours' counts and shares take in part of that weight."], "structure": {"cell": {"a": 4.608, "b": 9.84, "c": 14.074}, "sites": [["Nb", "8h", 0, 0.3296, 0], ["Nb", "8i", 0, 0, 0.3381], ["Nb", "16m", 0, 0.1649, 0.1658], ["Ga", "4a", 0, 0, 0]], "relaxed_in": "r²SCAN", "starting_structure": "a calculated one from the Alexandria database"}, "values": {"filled_shells": {"Nb 4d": {"electrons_per_atom": 4.2, "centre_eV": -1.75, "lower_mark_eV": -3.5, "upper_mark_eV": -0.4}, "Ga 4s": {"electrons_per_atom": 1.1, "centre_eV": -6.99, "lower_mark_eV": -7.7, "upper_mark_eV": -2.7}, "Ga 4p": {"electrons_per_atom": 2.3, "centre_eV": -2.74, "lower_mark_eV": -4.3, "upper_mark_eV": -0.7}}, "states_at_the_fermi_level_per_eV_per_atom": 0.87, "mean_states_per_eV_per_atom_in_ranges_from_the_fermi_level": {"−1.5 to 0 eV": 1.3, "−0.3 to 0 eV": 0.99, "0 to 0.3 eV": 0.81, "0 to 1.5 eV": 0.7}, "shares_at_the_fermi_level_percent": {"Nb 4d": 85, "Ga 4p": 3, "the rest": 11}, "states_at_the_fermi_level_per_eV_per_atom_of_its_element": {"Nb 4d": 0.83, "Ga 4s": 0.035, "Ga 4p": 0.26}}, "ground_state": {"method": "r²SCAN", "program": "our DFT code", "energy_above_hull_meV_per_atom": 67, "magnetic_order": "none"}, "notes_on_the_results": {"notes": ["Within 1.5 eV of the Fermi level the density of states, per eV and atom and averaged over about 0.1 eV, is highest (1.56) at −1.45 eV. Within 1.5 eV of the Fermi level it is lowest (0.34) at +1.35 eV."]}, "run_times": {"this_property": ["Our DFT code, r²SCAN single point with density of states (9 atoms, 9×9×9 k-mesh, 16×16×16 k-mesh for the density of states): 39 s on 16 vCPUs (AMD EPYC)."]}}